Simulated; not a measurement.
{"formula": "CdZnGe2P4", "space_group": "I-4", "property": "piezoelectric response", "method": {"name": "r²SCAN, from the Berry phases and stresses of strained cells, the Born charges and the vibrations at Γ, at 0 K", "program": "dft", "known_error": "In our tests of r²SCAN on three crystals like wurtzite, d₃₃ was 2 to 20% from the measured one, and a soft crystal's coefficients, or those whose electrons' and atoms' parts largely cancel, can be much further off."}, "notes": ["The coefficients are the independent ones of one domain, in Voigt's notation, with x along a and y in the plane of a and b. e is for a held strain, and d for a free crystal.", "The remaining notes are on the crystal's structure and ground state.", "The gap in r²SCAN is typically 20 to 30% too narrow, by our tests."], "caution": "Some of these results are doubtful; see the notes after them.", "structure": {"cell": {"a": 5.594, "c": 10.817}, "sites": [["Cd", "2a", 0, 0, 0], ["Zn", "2c", 0, 0.5, 0.25], ["Ge", "2b", 0, 0, 0.5], ["Ge", "2d", 0, 0.5, 0.75], ["P", "8g", 0.2311, 0.2379, 0.6302]], "relaxed_in": "r²SCAN", "starting_structure": "a calculated one from the Open Quantum Materials Database"}, "values": {"largest_longitudinal_e_C_per_m2": 0.02, "largest_longitudinal_d_pC_per_N": 0.1, "largest_shear_d_pC_per_N": 1.6, "size_of_hydrostatic_d_pC_per_N": 0.0, "largest_longitudinal_g_mV_m_per_N": 1.3, "largest_thickness_coupling_k2_percent": 0.0, "largest_shear_thickness_coupling_k2_percent": 0.0, "largest_clamped_film_e31f_C_per_m2": 0.09, "largest_harvesting_figure_GPa": 0.1, "e_C_per_m2": {"e14": 0.03, "e15": 0.0, "e31": -0.01, "e36": -0.09}, "d_pC_per_N": {"d14": 0.4, "d15": 0.0, "d31": -0.2, "d36": -1.6}, "elastic_constants_GPa": {"C11": 122, "C12": 55.6, "C13": 59.3, "C33": 117, "C44": 60.3, "C66": 58.6, "C16": 0.0}}, "ground_state": {"method": "r²SCAN", "program": "dft", "energy_above_hull_meV_per_atom": 12, "magnetic_order": "none"}, "notes_on_the_results": {"notes": ["The longitudinal e is largest in size along (x, y, z) = (0.61, 0.54, 0.58), at −0.02 C/m². Of that, −0.75 comes from the electrons with the atoms held, and +0.73 from the atoms' shifts.", "A plate's most nearly longitudinal thickness vibration has a coupling k² of under 0.1%, however the plate is cut. A shear thickness vibration's k² is under 0.1% in any cut.", "In a film that its substrate holds in the plane, the transverse coefficient e₃₁,f, which is the charge on its faces for a stretch in the plane, is up to 0.09 C/m² in size, with the film's normal along c. With that normal, e₃₁,f is −0.09 C/m² for a stretch along (x, y, z) = (0.75, 0.67, 0.00), against +0.09 for one across that. Of the −0.09, −0.71 comes from the electrons with the atoms held, and +0.62 from the atoms' shifts, to which the vibration at 312 cm⁻¹ (78% P, by kinetic energy) gives +0.42. The harvesting figure e₃₁,f²/ε is up to 0.1 GPa, with the normal along c, where the film's relative permittivity is 12.9.", "In size, the largest longitudinal d is 0.1 pC/N, along (x, y, z) = (0.66, 0.48, 0.58). The largest voltage coefficient g of a plate with electrodes on its faces, which is d over the free crystal's permittivity, both along its normal, is 1.3 mV m/N, along (x, y, z) = (0.66, 0.48, 0.58). The largest shear coefficient of any cut is 1.6 pC/N in size, with the field along c, and the shear in the plane normal to the field. The crystal isn't polar, so an equal pressure on all sides gives no polarisation.", "No total e here reaches 0.1 C/m², and two programs' values can differ by 0.02 C/m², so e and the figures that follow from it are rough."]}, "run_times": {"this_property": ["r²SCAN DFPT Γ-point phonons, permittivity and Born charges with their ground state (8 atoms, 128 k-points, 9×9×9 k-mesh for the density and further k-points of its own for the field's response): 1.7 min on 16 vCPUs (AMD EPYC).", "r²SCAN single point with Berry-phase polarisation, 5 runs (8 atoms, 6×6×6 k-mesh): 24 to 57 s each on 4 vCPUs (AMD EPYC), summing to 3.5 min.", "Together these used 40 vCPU-minutes."]}}